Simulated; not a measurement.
{"formula": "TlAgSbBr5", "space_group": "C2/c", "property": "orbital make-up of the electronic states", "method": {"name": "r²SCAN+rVV10, with Löwdin's projections of the states", "program": "our DFT code", "known_error": "In our tests on 61 crystals, our DFT code and VASP agreed within 0.05 eV on a centre and 1 point on a share nine times in ten, but another choice of orbitals often changes a share by 10 to 60% of itself, and typically moves a centre by 0.1 eV, or by 0.3 for an early metal's d and 0.7 for a metal's p."}, "notes": ["Our DFT code projects the states on free atoms' orbitals, made orthogonal by Löwdin's method, and our own script averages over energy, so counts and shares are approximate.", "A shell's centre is the mean energy of the middle 80% of its filled states, over all its element's atoms, and its marks are the means around their 10% and 90% points. Its count includes its share of the bonds, so a formally empty shell has one too.", "Energies are from the valence-band top, and states are counted down to −12 eV, or −17 for Tl 6s, Tl 6p, Sb 5s, Sb 5p and Br 4p. A shell may have gaps between its marks, so its centre is a mean and needn't be a level. Weight in a distant band can pull a mark far out, and the centre too.", "The shares of the highest filled and the lowest empty state are means over any states that are degenerate with them. Those within 0.3 eV can differ, since a flatter band nearby can outweigh that state.", "The rest of the states lies in shells that aren't named, such as most elements' outer s, or in no orbital, as between the atoms. Most metals' empty p shells aren't projected on, so their neighbours' counts and shares take in part of that weight.", "These states are calculated without spin–orbit coupling, which would split Br 4p, Sb 5p and Tl 6p.", "The remaining notes are on the crystal's structure and ground state.", "r²SCAN+rVV10 puts Cu's and Ag's filled d levels too high, so such a compound's gap is typically 1 to 2 eV too narrow, and can close.", "With spin–orbit coupling a gap in r²SCAN+rVV10 is usually too narrow, so it needn't be nearer the real one than the gap without."], "caution": "The crystal's structure or ground state is in some doubt; see the notes after the results.", "values": {"filled_shells": {"Tl 6s": {"electrons_per_atom": 2.0, "centre_eV": -3.83, "lower_mark_eV": -4.9, "upper_mark_eV": -0.8}, "Tl 6p": {"electrons_per_atom": 0.8, "centre_eV": null, "lower_mark_eV": null, "upper_mark_eV": -1.2}, "Ag 4d": {"electrons_per_atom": 9.9, "centre_eV": -2.34, "lower_mark_eV": -3.5, "upper_mark_eV": -0.7}, "Sb 5s": {"electrons_per_atom": 2.0, "centre_eV": -7.76, "lower_mark_eV": -11.5, "upper_mark_eV": -0.4}, "Sb 5p": {"electrons_per_atom": 2.1, "centre_eV": null, "lower_mark_eV": null, "upper_mark_eV": -2.3}, "Br 4p": {"electrons_per_atom": 5.4, "centre_eV": -2.15, "lower_mark_eV": -4.2, "upper_mark_eV": -0.6}}, "shares_within_0.3_eV_of_the_valence_band_top_percent": {"Br 4p": 70, "Ag 4d": 14, "Sb 5s": 12, "Tl 6s": 1, "the rest": 1}, "shares_within_0.3_eV_of_the_conduction_band_bottom_percent": {"Sb 5p": 61, "Br 4p": 21, "Tl 6p": 7, "the rest": 11}, "shares_of_the_highest_filled_state_percent": {"Br 4p": 71, "Sb 5s": 16, "Ag 4d": 11, "the rest": 1}, "shares_of_the_lowest_empty_state_percent": {"Sb 5p": 62, "Br 4p": 17, "Tl 6p": 10, "the rest": 10}}, "structure": {"cell": {"a": 8.804, "b": 12.2, "c": 10.072, "beta": 106.76}, "sites": [["Tl", "4e", 0, 0.3799, 0.25], ["Ag", "4e", 0, 0.6578, 0.25], ["Sb", "4a", 0, 0, 0], ["Br", "4e", 0, 0.103, 0.25], ["Br", "8f", 0.1351, 0.1968, 0.6164], ["Br", "8f", 0.1914, 0.4237, 0.984]], "relaxed_in": "r²SCAN+rVV10", "starting_structure": "a calculated one from the Alexandria database"}, "ground_state": {"method": "r²SCAN+rVV10", "program": "our DFT code", "energy_above_hull_meV_per_atom": 58, "magnetic_order": "none"}, "notes_on_the_results": {"notes": ["Part of Tl 6p lies far down, among the s bands, which pull its lower mark down to −14.6 eV, and can pull its centre too, which comes out at −4.45 eV, so neither is given as a value.", "Part of Sb 5p lies far down, among the s bands, which pull its lower mark down to −12.6 eV, and can pull its centre too, which comes out at −4.58 eV, so neither is given as a value.", "The remaining notes are on the crystal's structure and ground state.", "The crystal's relaxation moved far from the starting structure."]}, "run_times": {"this_property": ["Our DFT code, r²SCAN+rVV10 single point with density of states (16 atoms, 48 k-points, 384-point k-mesh for the density of states): 74 s on 16 vCPUs (Intel Xeon)."]}}